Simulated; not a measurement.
{"formula": "ScZr2B6", "space_group": "P6/mmm", "property": "plasma frequency and Fermi velocity", "method": {"name": "r²SCAN", "program": "The DFT code and BoltzTraP2 26.3.1", "known_error": "In our tests on 28 metals, its plasma frequencies missed the measured ones by 13% in the median and were mostly too high, most of all in the magnets Fe and FeSn, at 1.7 and 2.6 times the measured."}, "notes": ["BoltzTraP2 interpolated the bands from 190 irreducible k-points. The sums over the Fermi surface are at 300 K, without spin–orbit coupling. The plasma frequency is Drude's, unscreened. All electrons are taken to have one mean free path λ, which isn't calculated. Correlations that make electrons heavier are left out."], "values": {"plasma_frequency_eV": 5.19, "rms_fermi_velocity_1e5_m_per_s": 8.01, "resistivity_times_mean_free_path_1e-16_ohm_m2": 14.8, "lowest_plasma_frequency_eV": 4.85, "highest_plasma_frequency_eV": 5.35, "resistivity_times_mean_free_path_along_best_axis_1e-16_ohm_m2": 13.9, "resistivity_times_mean_free_path_along_worst_axis_1e-16_ohm_m2": 17.1}, "structure": {"cell": {"a": 5.471, "c": 3.54}, "sites": [["Sc", "1a", 0, 0, 0], ["Zr", "2c", "1/3", "2/3", 0], ["B", "6k", 0.3322, 0, 0.5]], "relaxed_in": "r²SCAN", "starting_structure": "a calculated one from the Alexandria database"}, "ground_state": {"method": "r²SCAN", "program": "dft", "energy_above_hull_meV_per_atom": 0, "magnetic_order": "none"}, "notes_on_the_results": {"notes": ["The plasma frequency is 5.35 eV in the ab plane and 4.85 along c, with a root mean square of 5.19. On their own k-mesh, these sums have 0.16 states per eV and atom at the Fermi level.", "The resistivity times λ is 13.9 × 10⁻¹⁶ Ω m² in the ab plane and 17.1 along c, with a harmonic mean of 14.8."]}, "run_times": {"this_property": ["r²SCAN single point with band energies, 2 runs (9 atoms, 539 k-points): 9 s (bands at 84 k-points) and 11 s (bands at 190 k-points) on 4 vCPUs (AMD EPYC).", "r²SCAN single point with band energies (9 atoms, 539 k-points, bands at 320 k-points): 6 s on 16 vCPUs (AMD EPYC).", "BoltzTraP2, band interpolation and Boltzmann transport, 2 runs (9 atoms): 8 s (3 bands, 84 irreducible k-points) and 9 s (4 bands, 190 irreducible k-points) on 4 vCPUs (Intel Xeon).", "Together these used 4.1 vCPU-minutes."]}}